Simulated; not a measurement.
{"material": "amorphous In₄₂Sn₂₇Ge₁₈Zr₁₃ oxide", "nominal_atomic_percent": {"Ge": 6.45, "In": 15.05, "O": 64.16, "Sn": 9.68, "Zr": 4.66}, "how_its_cells_were_made": "The learned potential PET-MAD-S 1.6 cooled 6 melts of about 101 atoms (starting temperature 3500 to 4000 K) at 77 to 87 K/ps, with its pressure corrected to DFT's, to 45% of their starting temperature, and then to 300 K in a few ps. VASP, in r²SCAN+rVV10 without spin, then relaxed each glass's atoms and volume at 0 K. Springs kept the hot anions from pairing. So fast a quench leaves more disorder than a real glass has, and the composition may really crystallise or unmix.", "cell": "Number 3 of 6. One cell's values scatter about the glass's.", "atoms_in_the_cell": {"Ge": 7, "In": 16, "O": 66, "Sn": 9, "Zr": 5}, "structure": {"method": "A learned potential's quench, last relaxed in r²SCAN+rVV10 by our DFT code.", "cubic_cell_side_angstrom": 11.009, "positions_angstrom": {"Ge": [[4.79, 5.86, 10.64], [0.03, 5.13, 9.05], [0.08, 8.3, 9.44], [4.44, 2.87, 1.06], [5.33, 2.95, 4.04], [0.19, 1.1, 8.47], [6.14, 10.22, 9.47]], "In": [[0.54, 9.9, 5.78], [6.72, 0.17, 2.15], [3.32, 10.99, 3.4], [0.68, 8.95, 2.09], [10.0, 6.96, 6.37], [5.18, 9.51, 6.29], [1.98, 6.18, 5.3], [6.92, 2.46, 10.51], [2.7, 2.2, 5.93], [2.9, 3.69, 9.59], [2.87, 7.38, 8.53], [7.05, 5.32, 2.05], [6.02, 1.88, 7.41], [7.41, 7.94, 0.65], [7.44, 4.86, 5.42], [2.67, 6.13, 1.92]], "O": [[2.22, 10.38, 0.56], [8.66, 6.53, 1.42], [10.53, 8.87, 0.0], [5.56, 1.51, 0.99], [0.76, 2.52, 4.86], [0.89, 6.68, 9.51], [3.83, 2.97, 7.81], [10.46, 10.69, 7.76], [8.31, 1.32, 0.7], [6.69, 7.87, 2.71], [3.92, 7.54, 10.36], [7.45, 10.46, 4.04], [4.28, 10.43, 9.69], [0.41, 5.19, 7.32], [6.0, 9.27, 10.94], [10.87, 10.92, 1.64], [6.12, 8.15, 5.09], [2.97, 4.23, 5.58], [4.57, 0.43, 7.0], [2.95, 8.24, 1.97], [3.89, 9.42, 4.61], [5.33, 6.36, 1.3], [9.17, 4.46, 2.99], [8.86, 5.29, 6.95], [0.15, 2.6, 1.46], [3.47, 6.45, 3.82], [8.7, 3.05, 5.53], [8.22, 10.09, 9.67], [6.25, 5.6, 7.08], [1.85, 1.11, 9.17], [2.06, 1.33, 2.47], [8.15, 9.75, 1.48], [6.58, 6.29, 10.02], [5.68, 3.3, 5.84], [0.82, 7.9, 6.05], [6.22, 4.6, 3.79], [10.59, 0.95, 10.16], [6.52, 9.35, 7.97], [6.7, 1.88, 3.61], [7.12, 3.34, 8.6], [7.65, 0.58, 6.67], [0.88, 3.83, 9.81], [3.17, 5.1, 0.3], [7.79, 3.89, 0.73], [9.39, 5.25, 9.61], [4.85, 10.02, 2.21], [9.76, 8.09, 8.31], [5.25, 3.88, 10.82], [10.79, 2.51, 7.58], [3.56, 8.99, 7.43], [3.05, 2.32, 0.15], [0.02, 5.52, 4.78], [1.3, 10.22, 3.8], [0.69, 6.75, 2.13], [9.33, 1.66, 3.16], [4.27, 3.51, 2.64], [10.16, 0.24, 5.0], [8.5, 6.54, 4.55], [6.37, 0.92, 9.25], [4.12, 1.62, 4.49], [1.54, 9.14, 8.95], [9.94, 8.34, 3.35], [3.4, 6.51, 6.74], [4.05, 5.4, 8.96], [1.81, 0.4, 6.64], [8.87, 8.79, 6.0]], "Sn": [[7.99, 8.52, 4.15], [7.63, 5.26, 8.62], [2.99, 10.72, 8.17], [8.31, 1.14, 4.83], [0.25, 1.08, 3.42], [9.97, 6.29, 3.04], [9.27, 2.97, 1.65], [4.41, 4.79, 6.95], [9.39, 10.65, 0.23]], "Zr": [[4.75, 8.03, 3.45], [10.55, 3.7, 5.98], [1.34, 1.2, 0.46], [8.55, 9.92, 7.63], [3.88, 9.3, 0.44]]}}, "density": {"method": "The volume that VASP's r²SCAN+rVV10 gave after the learned potential's quench.", "known_error": "It was 4% from the measured density (root mean square) in 45 oxide glasses and dense films.", "g_per_cm3": 6.13}, "thermal_conductivity": {"method": "Calculated by the harmonic theory of Allen and Feldman, in r²SCAN+rVV10 without spin, by our plane-wave PAW DFT code. That relaxed the cell's atoms again at its volume, to 0.003 eV/Å, and found its force constants by perturbation theory, at 500 eV and Γ. They were interpolated to 4×4×4 wavevectors, with the long-ranged forces of the Born charges. A mode's diffusivity sums its couplings to the others by the heat flux, and we gave that sum's delta function a Gaussian's standard deviation of 1 meV, which is four spacings of the lower half of the modes. The modes have Bose–Einstein statistics, and the structure is frozen at every temperature. Anharmonicity, the long free paths of sound waves, any electrons' heat and a film's interfaces are left out.", "known_error": "It usually reads low, and it failed its check on films. For about 55 bulk oxide glasses at room temperature, it gave a median 0.8 of the measured value, and 0.65 to 1.1 for eight in ten. About a quarter of those were measured as diffusivities, which we multiplied by our own heat capacities. For 19 oxide and nitride films the median was 0.8 too, but that range was 0.5 to 1.6, and it predicted the changes between one laboratory's films no better than assuming none. In–Zn and In–Ga–Zn oxides read 0.45 to 0.75, and no oxide of Hf or Zr could be checked. Other temperatures are nearly unchecked, and the cold values can be much lower still, as Si₃N₄'s was at 100 K.", "at_300_k_w_per_m_k": 0.784, "along_x_y_and_z_at_300_k_w_per_m_k": [0.769, 0.799, 0.782], "by_temperature_w_per_m_k": {"100 K": 0.428, "150 K": 0.569, "200 K": 0.667, "250 K": 0.735, "300 K": 0.784, "400 K": 0.844, "500 K": 0.877, "600 K": 0.896}}, "dielectric_response": {"method": "Perturbation theory in r²SCAN+rVV10 by our DFT code, on a shifted 2×2×2 mesh, with the ions' part from the harmonic modes at Γ. One soft mode can dominate that part in a cell.", "known_error": "These weren't themselves checked against measurements. In 356 oxide cells both constants were a median 2% above those of a method in VASP, whose static constant erred by about 25% against measured oxides. That one was 1.6 to 1.8 times too high for five of nine films with much La or Zr, and only 0.4 to 0.6 of the four highest measured constants, those of Nb₂O₅, SrTa₂O₆, LaLuO₃ and a bismuth borate.", "electronic_dielectric_constant": 4.12, "static_dielectric_constant": 16.9, "mean_born_charges_e": {"Ge": 3.7, "In": 3.33, "O": -2.13, "Sn": 4.07, "Zr": 4.99}}, "run_times": ["r²SCAN+rVV10 relaxation, perturbation theory with a field and Allen–Feldman sums in our DFT code (103 atoms): 647 s on 16 vCPUs (AMD EPYC)."]}